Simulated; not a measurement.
{"formula": "Sr3GeO", "space_group": "Pnma", "property": "point defect", "of": {"defect": "F on O's site"}, "method": {"name": "r²SCAN+rVV10 supercell at one k-point, searched from several starting structures in PBEsol, corrected for its size, and set against HSE06's band edges", "program": "VASP 6.6.1, with our DFT code for the band edges and the permittivity, and pydefect 0.10.1 for the correction", "known_error": "Twenty donors' levels were 0.15 eV from measured ones on average, but the seven deeper than 0.1 eV were 0.4 off and the worst 1.4; formation energies were 0.5 eV off for Schottky and Frenkel pairs, nearly all in halides, and a like calculation of neutral oxygen vacancies was 0.8 eV off."}, "notes": ["Charges from +1 to −1 were calculated, in a supercell of 60 atoms whose images lie 10.1 Å apart. There, at one mean-value k-point, away from Γ, VASP relaxed seven defect structures with PBEsol, and then, with r²SCAN+rVV10, the best at each charge that the defect held. A relaxation stops, often at its first step in the second functional, once it is predicted to gain under 4 meV more in the first or 8 meV in the second, and that gain is counted. One that runs out of steps may have up to 50 meV left. The size correction (after Kumagai and Oba) uses a static permittivity of 25 to 28 by axis.", "F₂ and O₂ are taken as no richer than at 1000 K and 1 bar, and all else is at 0 K.", "Only the nearest neighbours are listed, so longer bonds may be left out."], "caution": "Some of these results are doubtful; see the notes after them.", "values": {"host_band_gap_eV": 0.73, "stable_charges": [1, 0], "transition_levels": [{"charges": "+1/0", "above_valence_band_eV": 0.73, "below_conduction_band_eV": 0.01, "kind": "shallow donor"}], "formation_energy_with_fermi_level_at_valence_band_top_eV": {"+1": 0.09, "0": 0.81}, "formation_energy_with_fermi_level_in_mid_gap_eV": 0.45, "growth_for_these_energies": {"favours_the_defect": "most", "chemical_potentials_from_elements_at_0_K_eV": {"F": -6.42, "O": -6.2}, "in_equilibrium_with": ["elemental Sr", "solid Sr₂Ge from the Materials Project", "solid SrF₂ from the Materials Project"]}}, "structure": {"cell": {"a": 7.109, "b": 10.06, "c": 7.109}, "sites": [["Sr", "4c", 0.0073, 0.25, 0.0575], ["Sr", "8d", 0.2234, 0.0298, 0.7231], ["Ge", "4c", 0.4804, 0.25, -0.0045], ["O", "4a", 0, 0, 0]], "relaxed_in": "r²SCAN+rVV10", "starting_structure": "a measured one from the Crystallography Open Database"}, "ground_state": {"method": "r²SCAN+rVV10", "program": "our DFT code", "energy_above_hull_meV_per_atom": 0, "magnetic_order": "none"}, "notes_on_the_results": {"notes": ["Aligned by the mean electrostatic potential, HSE06's valence-band top lies 0.15 eV below r²SCAN+rVV10's, and its conduction-band bottom 0.06 eV above r²SCAN+rVV10's, whose gap is 0.52 eV with the supercell's settings. Unless it is said below, a deep level stays put while those edges move, so its depth changes by that edge's shift.", "The level (+1/0) is shallow: no deeper state of its electron was found by a search that began in PBEsol, and a hydrogen-like model with a calculated band mass of 0.23 free-electron masses binds it by under 0.01 eV.", "At a charge of +1, it has 6 Sr at 2.64 Å, where O had 6 Sr at 2.55 Å.", "At a charge of −1 the extra electrons spread widely from each of the search's usual starting structures that settled in PBEsol, whose conduction band lies too low. So three distorted starting structures were relaxed again at a k-point where that band lies 0.41 eV higher. None gave a settled structure with those electrons localised in the gap. A DX centre isn't ruled out.", "The remaining notes are on the crystal's structure and ground state.", "At its size, the gap in r²SCAN+rVV10 is typically 20 to 40% too narrow, by our tests, and can be under half the real one."]}, "run_times": {"this_property": ["Our DFT code, r²SCAN single point, 2 runs (20 atoms): 15 s (24 k-points) and 24 s (72 k-points) on 4 vCPUs (AMD EPYC).", "Our DFT code, r²SCAN single point with band energies (20 atoms, 54 k-points, bands at 74 k-points): 22 s on 16 vCPUs (AMD EPYC).", "Our DFT code, r²SCAN single point with band energies, 2 runs (20 atoms): 18 s (32 k-points, bands at 4 k-points) and 21 s (54 k-points, bands at 5 k-points) on 4 vCPUs (AMD EPYC).", "Our DFT code, HSE06 single point (20 atoms, 32 k-points): 92 s on 32 vCPUs (AMD EPYC).", "Our DFT code, r²SCAN DFPT Γ-point phonons, permittivity and Born charges with their ground state (20 atoms, 72 k-points): 42 min on 16 vCPUs (AMD EPYC).", "Our DFT code, r²SCAN DFPT permittivity and Born charges with their ground state (20 atoms, 294 k-points, further k-points of its own for the field's response): 8.3 min on 16 vCPUs (AMD EPYC).", "pydefect, finite-size charge corrections, 6 runs: 2 to 3 s each on 4 vCPUs (AMD EPYC), summing to 13 s.", "Its runs, timed or not, include those on the perfect crystal, and any on an element, but not those behind its hull of competing phases."]}}